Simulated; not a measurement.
{"formula": "Mg4Sn3", "space_group": "Immm", "property": "plasma frequency and Fermi velocity", "method": {"name": "r²SCAN", "program": "The DFT code and BoltzTraP2 26.3.1", "known_error": "In our tests on 28 metals, its plasma frequencies missed the measured ones by 13% in the median and were mostly too high, most of all in the magnets Fe and FeSn, at 1.7 and 2.6 times the measured."}, "notes": ["BoltzTraP2 interpolated the bands from 4755 irreducible k-points. The sums over the Fermi surface are at 300 K, without spin–orbit coupling. The plasma frequency is Drude's, unscreened. All electrons are taken to have one mean free path λ, which isn't calculated. Correlations that make electrons heavier are left out.", "The remaining notes are on the crystal's structure and ground state.", "r²SCAN puts grey tin, the reference for Sn, about 0.1 eV per atom too far below white tin, the metal (against the real difference in Mehl et al., arXiv:2010.07168). So a metal's formation energy can be about 0.1 eV too high for each Sn atom, as our fit to measured intermetallics also finds, with a wide scatter. That changes its energy above the hull only where elemental Sn is a competing phase."], "values": {"plasma_frequency_eV": 7.57, "rms_fermi_velocity_1e5_m_per_s": 11.9, "resistivity_times_mean_free_path_1e-16_ohm_m2": 10.8, "lowest_plasma_frequency_eV": 6.61, "highest_plasma_frequency_eV": 8.98, "resistivity_times_mean_free_path_along_best_axis_1e-16_ohm_m2": 8.39, "resistivity_times_mean_free_path_along_worst_axis_1e-16_ohm_m2": 12.7}, "structure": {"cell": {"a": 3.349, "b": 4.308, "c": 22.568}, "sites": [["Mg", "4i", 0, 0, 0.2875], ["Mg", "4i", 0, 0, 0.428], ["Sn", "2a", 0, 0, 0], ["Sn", "4i", 0, 0, 0.1494]], "relaxed_in": "r²SCAN", "starting_structure": "a calculated one from the Alexandria database"}, "ground_state": {"method": "r²SCAN", "program": "dft", "energy_above_hull_meV_per_atom": 138, "magnetic_order": "none"}, "notes_on_the_results": {"notes": ["The plasma frequency is 8.98 eV along a, 6.92 along c and 6.61 along b, with a root mean square of 7.57. On their own k-mesh, these sums have 0.36 states per eV and atom at the Fermi level.", "The resistivity times λ is 8.39 × 10⁻¹⁶ Ω m² along a, 12.5 along c and 12.7 along b, with a harmonic mean of 10.8."]}, "run_times": {"this_property": ["r²SCAN single point with band energies (7 atoms, 288 k-points, bands at 103 k-points): 22 s on 4 vCPUs (AMD EPYC).", "r²SCAN single point with band energies, 9 runs (7 atoms, 288 k-points): from 11 s (bands at 320 k-points) to 33 s (bands at 2,378 k-points) on 16 vCPUs (AMD EPYC), summing to 2.7 min.", "BoltzTraP2, band interpolation and Boltzmann transport, 4 runs (7 atoms): from 16 s (8 bands, 229 irreducible k-points) to 36 s (8 bands, 1,533 irreducible k-points) on 4 vCPUs (AMD EPYC), summing to 97 s.", "BoltzTraP2, band interpolation and Boltzmann transport (7 atoms, 8 bands, 4,755 irreducible k-points): 2.1 min on 32 vCPUs (AMD EPYC).", "Together these used 2.0 vCPU-hours."]}}